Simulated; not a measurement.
{"formula": "Al17O21N3", "space_group": "P1", "property": "doping limits", "method": {"name": "r²SCAN supercells of the charged native defects, at one k-point, corrected for their size, and set against HSE06's band edges", "program": "VASP 6.6.1, with our DFT code for the band edges and the permittivity, and pydefect 0.10.1 for the correction", "known_error": "Where two crystals' limits differed by 0.75 eV or more, the one with the lower value had reached the higher measured carrier density in 26 of 26 p-type pairs, mostly against three oxides, and 36 of 47 n-type ones, and in wide gaps the limits can be too hopeful by 0.7 eV or more."}, "notes": ["The limits are from vacancies of Al, O and N; interstitial Al, O and N; the antisites O on N, O on Al, N on Al, Al on O, Al on N and N on O. Of the sites of Al and O, only three each were calculated. Net charges are in brackets, with any spin. With its electrons paired, each is taken at its usual charges, or, if it has none, at growing charges of both signs, up to one that is too great for it, and beyond 4 only as far as its ions' full charges lead. Unpaired electrons are tried where one of those states has a level for them. A listed state needn't be the defect's stable one anywhere in the gap, and at a high charge may include carriers that the host traps beside it. The supercell has 82 atoms, and its images lie 9.6 Å apart. There, at one mean-value k-point, away from Γ, VASP relaxed 214 defect structures with PBEsol, and then, with r²SCAN, each defect's best at each charge that it held. A relaxation stops, often at its first step in the second functional, once it is predicted to gain under 4 meV more in the first or 8 meV in the second, and that gain is counted. One that runs out of steps may have up to 50 meV left. The size correction (after Kumagai and Oba) uses a static permittivity of 8.9 to 9.5 by axis.", "A limit is the Fermi level at which the first of these native defects costs nothing, and says nothing of whether a dopant dissolves or is shallow.", "The remaining notes are on the crystal's structure and ground state.", "The gap in r²SCAN is typically 20 to 30% too narrow, by our tests."], "caution": "Some of these results are doubtful; see the notes after them.", "values": {"host_band_gap_eV": 5.87, "p_type_limit_above_valence_band_eV": 3.18, "n_type_limit_below_conduction_band_eV": 1.5, "growth_for_these_limits": "the best for each doping"}, "structure": {"cell": {"a": 5.656, "b": 7.923, "c": 9.643, "alpha": 66.24, "beta": 73, "gamma": 89.6}, "sites": [["Al", "1a", 0, 0, 0], ["Al", "1a", 0.0035, 0.9971, 0.5058], ["Al", "1a", 0.0824, 0.7012, 0.8335], ["Al", "1a", 0.1705, 0.1707, 0.6706], ["Al", "1a", 0.1809, 0.6571, 0.1637], ["Al", "1a", 0.2632, 0.6252, 0.5082], ["Al", "1a", 0.3358, 0.3366, 0.8489], ["Al", "1a", 0.3517, 0.3309, 0.3306], ["Al", "1a", 0.419, 0.0327, 0.1677], ["Al", "1a", 0.5026, 0.9963, 0.5072], ["Al", "1a", 0.5951, 0.9652, 0.8413], ["Al", "1a", 0.6521, 0.6619, 0.6833], ["Al", "1a", 0.6692, 0.6589, 0.1627], ["Al", "1a", 0.744, 0.3687, 0.505], ["Al", "1a", 0.8243, 0.3295, 0.8465], ["Al", "1a", 0.8287, 0.8228, 0.3447], ["Al", "1a", 0.9233, 0.294, 0.1779], ["O", "1a", 0.0096, 0.2475, 0.0021], ["O", "1a", 0.0145, 0.2391, 0.5029], ["O", "1a", 0.1456, 0.904, 0.1723], ["O", "1a", 0.1682, 0.4164, 0.1891], ["O", "1a", 0.1678, 0.4046, 0.6833], ["O", "1a", 0.1694, 0.9242, 0.6612], ["O", "1a", 0.3206, 0.089, 0.843], ["O", "1a", 0.3272, 0.0814, 0.3427], ["O", "1a", 0.338, 0.5754, 0.8327], ["O", "1a", 0.3429, 0.5828, 0.3256], ["O", "1a", 0.4944, 0.7577, 0.0202], ["O", "1a", 0.504, 0.2407, 0.9958], ["O", "1a", 0.6619, 0.4175, 0.6837], ["O", "1a", 0.6679, 0.4205, 0.1813], ["O", "1a", 0.6804, 0.9111, 0.6662], ["O", "1a", 0.6897, 0.9046, 0.1726], ["O", "1a", 0.8415, 0.0676, 0.3468], ["O", "1a", 0.8399, 0.5764, 0.8219], ["O", "1a", 0.8477, 0.5951, 0.326], ["O", "1a", 0.9982, 0.7589, 0.5003], ["O", "1a", 1.0001, 0.7455, 0.0138], ["N", "1a", 0.4823, 0.2355, 0.5063], ["N", "1a", 0.5239, 0.7585, 0.506], ["N", "1a", 0.8615, 0.0944, 0.8359]], "relaxed_in": "r²SCAN", "starting_structure": "a calculated one from the Materials Project"}, "ground_state": {"method": "r²SCAN", "program": "our DFT code", "energy_above_hull_meV_per_atom": 52, "magnetic_order": "none"}, "notes_on_the_results": {"notes": ["Aligned by the mean electrostatic potential, HSE06's valence-band top lies 0.80 eV below r²SCAN's, and its conduction-band bottom 0.07 eV above r²SCAN's, whose gap is 4.99 eV with the supercell's settings. The chemical potentials are bounded by the crystal's competing phases, calculated in our DFT code with r²SCAN at 0 K, and by N₂ and O₂ at 1000 K and 1 bar, with free energies from CODATA and the NIST-JANAF tables. Any lower form of its own formula is ignored. These energies put the crystal 52 meV per atom above its competing phases of other formulas, so it is taken as level with them, which narrows the chemical potentials' range or fixes them. No growth is in equilibrium with so unstable a crystal. Its own atoms' chemical potentials are on average 0.05 eV higher than those that are used, and one element's may be many times that, which could shift a limit either way.", "p-type limit: 3.18 eV, counted from the valence-band top into the gap. With the Fermi level there, O on N (+) costs nothing. This is with chemical potentials, counted from the elements at 0 K, of −2.23 eV for Al, −4.03 eV for O and −1.03 eV for N, in equilibrium with N₂ gas at 1000 K and 1 bar, solid AlN from the Materials Project and solid Al₂O₃ from the Materials Project.", "In that growth, with the Fermi level at the valence-band top, the formation energies, in the order in which the donors would pin it, are −3.18 eV for O on N (+), −7.69 eV for interstitial Al (3+), −6.65 eV for Al on O (4+, spin 1/2), −4.45 eV for Al on O (3+), −6.92 eV for Al on O (5+), −3.00 eV for the N vacancy (3+), −1.94 eV for the O vacancy (2+), −1.64 eV for the N vacancy (2+, spin 1/2), −2.21 eV for the O vacancy (3+, spin 1/2), −4.13 eV for Al on N (6+), −3.42 eV for Al on N (5+, spin 1/2), −1.61 eV for Al on N (4+), −0.22 eV for Al on O (2+, spin 1/2), 0.18 eV for the N vacancy (+), 0.74 eV for Al on N (3+, spin 1/2), 0.26 eV for the O vacancy (+, spin 1/2), 1.46 eV for interstitial N (4+, spin 1/2), 1.27 eV for interstitial N (3+), 1.76 eV for interstitial N (2+, spin 1/2), 6.32 eV for N on Al (3+, spin 1/2), 4.25 eV for Al on N (2+), 6.68 eV for N on Al (2+), 3.55 eV for interstitial N (+), 8.53 eV for O on Al (2+, spin 1/2), 4.68 eV for Al on O (+), 6.77 eV for N on Al (+, spin 1/2), 8.62 eV for Al on N (+, spin 1/2) and 9.18 eV for O on Al (+, spin 1). Where a defect costs more at a greater charge, by these energies it never takes that charge with the Fermi level in the gap. For a lower form of Al on O (3+) and a lower form of Al on O (5+) there is only a rough estimate from PBEsol, by which each would pin the Fermi level later. O on N (+) has 4 Al at 1.83 to 2.01 Å, where N had 4 Al at 1.80 to 1.91 Å.", "n-type limit: 1.50 eV, counted from the conduction-band bottom into the gap. With the Fermi level there, N on O (−) costs nothing. This is with chemical potentials, counted from the elements at 0 K, of 0.00 eV for Al, −5.51 eV for O and −3.26 eV for N, in equilibrium with elemental Al, solid AlN from the Materials Project and solid Al₂O₃ from the Materials Project.", "In that growth, with the Fermi level at the conduction-band bottom, the formation energies, in the order in which the acceptors would pin it, are −1.50 eV for N on O (−), −3.20 eV for the Al vacancy (3−), 0.88 eV for O on Al (5−), 2.72 eV for N on Al (6−), 2.85 eV for N on Al (5−, spin 1/2), 2.72 eV for O on Al (4−, spin 1/2), 3.64 eV for N on Al (4−), 3.45 eV for the N vacancy (3−), 3.80 eV for interstitial N (3−), 2.67 eV for interstitial O (2−), 4.76 eV for O on Al (3−), 3.18 eV for the N vacancy (2−, spin 1/2), 5.77 eV for N on Al (3−, spin 1/2), 8.27 eV for Al on N (4−), 6.53 eV for Al on O (3−), 7.19 eV for Al on N (3−, spin 1/2), 5.14 eV for interstitial N (2−, spin 1/2), 6.10 eV for Al on O (2−, spin 1/2), 3.19 eV for the N vacancy (−), 6.60 eV for N on Al (2−, spin 1), 6.86 eV for O on Al (2−, spin 1/2), 7.43 eV for Al on N (2−), 5.44 eV for interstitial O (−, spin 1/2), 5.54 eV for Al on O (−), 5.57 eV for interstitial N (−), 7.85 eV for Al on N (−, spin 1/2), 8.67 eV for N on Al (−, spin 1/2) and 9.51 eV for O on Al (−, spin 1). Where a defect costs more at a greater charge, by these energies it never takes that charge with the Fermi level in the gap. For a lower form of interstitial N (3−) there is only a rough estimate from PBEsol, by which it would pin the Fermi level later. N on O (−) has 4 Al at 1.81 to 1.91 Å, where O had 4 Al at 1.84 to 2.00 Å.", "HSE06 often falls short in a gap this wide. DD-RSH-CAM, a hybrid whose exact exchange follows the crystal's screening in r²SCAN, puts the band edges 7.5 eV apart, by our DFT code and without spin–orbit coupling. In oxides that is often 0.5 eV or more too wide. With its edges in place of HSE06's, the same defects would give a p-type limit of 4.36 eV and an n-type limit of 1.98 eV. In our tests on four oxides and nitrides, published n-type limits lay within about 0.2 eV of DD-RSH-CAM's, and three p-type ones between the two hybrids'.", "O on Al (3+) and N on Al (4+) are left out, since each doesn't hold that charge here, and takes electrons from the valence band or from distant atoms. Whether a defect holds a charge was tested only in PBEsol or r²SCAN, so a state that is left out might be held with the Fermi level between r²SCAN's band edge and HSE06's. A hole or an electron in a wide orbital that is made of a band's own states is taken to move with that band's edge from r²SCAN to HSE06. The formation energies above include that change, which is 0.80 eV for N on Al (+, spin 1/2)."]}, "run_times": {"this_property": ["Our DFT code, r²SCAN single point (41 atoms, 36 k-points): 31 s on 4 vCPUs (Intel Xeon 6975P-C).", "Our DFT code, HSE06 single point with band energies (41 atoms, 16 k-points, bands at 2 k-points): 3.2 min on 16 vCPUs (AMD EPYC).", "Our DFT code, r²SCAN single point with band energies (41 atoms, 54 k-points, bands at 4 k-points): 38 s on 4 vCPUs (AMD EPYC 9R45).", "Our DFT code, r²SCAN DFPT Γ-point phonons, permittivity and Born charges with their ground state (41 atoms, 36 k-points, further k-points of its own for the field's response): 2.4 min on 16 vCPUs (AMD EPYC).", "pydefect, finite-size charge corrections, 273 runs: 2 to 4 s each on 4 vCPUs, summing to 9.6 min.", "Our DFT code, r²SCAN DFPT permittivity and Born charges with their ground state (41 atoms, 36 k-points, further k-points of its own for the field's response): 34 s on 16 vCPUs (AMD EPYC).", "Our DFT code, RPA@r²SCAN dielectric matrix at one q-point with its ground state (41 atoms, 2 k-points, 1,565 empty bands, 150 eV screening cutoff): 59 s on 16 vCPUs (AMD EPYC).", "Our DFT code, DD-RSH-CAM single point (41 atoms, 16 k-points): 2.7 min on 16 vCPUs (Intel Xeon).", "Our DFT code, DD-RSH-CAM's screened stand-in single point with band energies (41 atoms, 16 k-points, bands at 2 k-points): 3.5 min on 16 vCPUs (AMD EPYC).", "Its runs, timed or not, include those on the perfect crystal, and any on an element, but not those behind its hull of competing phases."]}}